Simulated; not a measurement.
{"title": "On ScF₃(100) at its sixfold site, one Sc atom takes 1 PMe₃", "sort": "ligand addition", "process": "A model of a step in thermal atomic layer etching. Materials and reagents are varied systematically, so this pair needn't be a known or workable etch.", "surface": "ScF₃(100) at its sixfold site. The reacting atom is one of the top Sc atoms, chosen for its bonds to F. It starts with 6 F as neighbours, of which 1 F is terminal.", "notation": "Each energy is that of its equation's right side less the left, so it's negative where energy is released. What isn't in square brackets is a gas. PMe₃ is trimethylphosphine.", "series": [{"series": "On fluorides and fluorinated surfaces, a metal atom takes 1 PMe₃", "what_changes": "the surface", "here": "ScF₃(100) at its sixfold site"}, {"series": "On ScF₃(100) at its sixfold site, one Sc atom takes 1 of a neutral base", "what_changes": "the ligand", "here": "PMe₃"}, {"series": "On ScF₃(100) at its sixfold site, one Sc atom takes one PMe₃ after another", "what_changes": "their number", "here": 1}], "method": {"slab": "The slab was cut from the crystal, at r²SCAN+rVV10's lattice, as a stoichiometric and nonpolar one whose ending the learned potential PET-MAD chose. Both its sides were relaxed in r²SCAN+rVV10 before its lowest atoms were held. For this record DFT relaxed all but the 35 held atoms of the slab's 120 (Sc₃₀F₉₀), in a periodic cell of 12.72 by 12.72 Å at 90° (1.62 nm²) that is 32.5 Å high.", "dft": "Plane-wave PAW DFT in our DFT code, with a cutoff of 570 eV (around which the plane waves fade out), the Γ point alone, Gaussian smearing of 0.02 eV and a dipole correction. Each gas is one molecule in a box, at the same cutoff. Structures were converged on r²SCAN+rVV10's own forces, to 0.03 eV/Å unless a doubt says otherwise, by our optimiser, in which a learned potential only chooses the next point. Each energy is then a single point with a search for lower electronic states, magnetic ones included. The values in HSE06-D3(BJ), rev-vdW-DF2, RPBE and ωB97M-V are such single points on r²SCAN+rVV10's structures, and not those methods' own minima or saddles. RPBE has no dispersion term, so can put a state that dispersion binds, as it does a large adsorbed molecule, far too high. The values on a finer k-mesh are single points on the same structures.", "search": "Each changed surface was searched with the potential PET-MAD-S 1.6, learned from r²SCAN without spin, with D3(BJ) added, in 192 to 672 relaxations from random starts, short hot dynamics, ligands placed anew and hops of anions. Only forms in which every ligand is whole and bonded to the reacting atom, and no other metal atom has moved by over 1.6 Å, were counted. Those counts include a deeper search, from new starts and with more moves of anions, for the surface without its Sc atom and 3 F. The vacancy was also searched without the limit on moves, which gained 0.1 eV at most. Molecules' shapes and spins were searched with the learned potential OrbMol-v2. DFT relaxed the lowest one or few of each, and its own lowest is given. A lower form may exist.", "crystal": "The bulk crystal is ScF₃ in the space group Pm-3m, relaxed in r²SCAN+rVV10, with a 5×5×5 mesh of k-points."}, "known_errors": ["This sort of step hasn't been checked against measurements on surfaces.", "A search with twice the effort and another seed led DFT to a form of one of the changed surfaces over 0.1 eV lower in 11 of 46 repeated cases (by up to 1.33 eV). Those repeats were made without any deeper search. On halides, slabs with 1.5 to 2.1 times the atoms changed 12 cases' energies by 0.076 eV on average (2.1% of their mean size), and by at most 0.22. VASP, on the same structures and where it found the same total moments, changed 26 cases' energies by 0.035 eV on average (1.3% of their mean size), and by at most 0.18. A finer k-mesh changed 24 cases' energies by 0.007 eV on average (0.2% of their mean size), and by at most 0.08.", "With two or more ligands on the atom, one search alone can miss a far lower form. ", "Molecules and crystals passed our check of the changes between like cases, against measured or tabulated enthalpies, which include the vibrations that these energies lack. r²SCAN+rVV10's mean errors, with their shares of the enthalpies' mean size, were 0.17 eV (5%) for 19 sublimations of halides, 0.10 eV (9%) for 13 gaseous dimers and adducts, 0.31 eV (33%) for 9 gas reactions that each exchange two to four F for Cl (half of it from InF₃ alone) and 0.33 eV (35%) for 4 reactions that form gaseous acetylacetonates. In the first two groups its values mostly lie above the enthalpies. On r²SCAN+rVV10's structures the four shares were 4, 8, 50 and 52% in HSE06-D3(BJ); 11, 10, 39 and 46% in rev-vdW-DF2; 43, 42, 41 and 53% in RPBE; 4, 5, 35 and 24% in ωB97M-V.", "Energies are electronic ones, extrapolated to no smearing, with no zero-point, thermal or entropy terms and no spin–orbit coupling. They hold for this slab and coverage, and the slab's size wasn't varied for this case.", "These are differences between minima. No barrier was calculated, nor any decomposition of the ligands, and each gas is the one written molecule, though some would condense or form larger ones."], "doubts": ["Some of these results are doubtful; see the notes after them."], "values": [{"quantity": "energy to take up the last ligand", "definition": "[the starting surface] + PMe₃ → [the surface with 1 PMe₃ on its Sc atom]", "eV": {"r²SCAN+rVV10": -1.24, "HSE06-D3(BJ)": -1.32, "rev-vdW-DF2": -1.09, "RPBE": -0.46, "ωB97M-V": -1.19, "r²SCAN+rVV10 on a finer k-mesh": -1.24}, "agreement": "The 4 methods with dispersion agree on the sign, and span 0.23 eV, or 19% of r²SCAN+rVV10's value. RPBE, without dispersion, has the same sign as r²SCAN+rVV10."}, {"quantity": "energy for the atom to leave with its ligands", "definition": "[the surface with 1 PMe₃ on its Sc atom] → [the surface without its Sc atom and 3 F] + ScF₃(PMe₃)", "eV": {"r²SCAN+rVV10": 4.44, "HSE06-D3(BJ)": 5.0, "rev-vdW-DF2": 4.15, "RPBE": 3.59, "ωB97M-V": 4.49, "r²SCAN+rVV10 on a finer k-mesh": 4.44}, "agreement": "The 4 methods with dispersion agree on the sign, and span 0.85 eV, or 19% of r²SCAN+rVV10's value. RPBE, without dispersion, has the same sign as r²SCAN+rVV10."}, {"quantity": "energy for the atom to leave as its plain halide", "definition": "[the starting surface] → [the surface without its Sc atom and 3 F] + ScF₃", "eV": {"r²SCAN+rVV10": 4.58, "HSE06-D3(BJ)": 5.08, "rev-vdW-DF2": 4.35, "RPBE": 4.2, "ωB97M-V": 4.59, "r²SCAN+rVV10 on a finer k-mesh": 4.58}, "agreement": "The 4 methods with dispersion agree on the sign, and span 0.73 eV, or 16% of r²SCAN+rVV10's value. RPBE, without dispersion, has the same sign as r²SCAN+rVV10."}, {"quantity": "energy of the whole removal from this site", "definition": "[the starting surface] + PMe₃ → [the surface without its Sc atom and 3 F] + ScF₃(PMe₃)", "eV": {"r²SCAN+rVV10": 3.2, "HSE06-D3(BJ)": 3.68, "rev-vdW-DF2": 3.06, "RPBE": 3.13, "ωB97M-V": 3.3, "r²SCAN+rVV10 on a finer k-mesh": 3.2}, "agreement": "The 4 methods with dispersion agree on the sign, and span 0.62 eV, or 19% of r²SCAN+rVV10's value. RPBE, without dispersion, has the same sign as r²SCAN+rVV10."}, {"quantity": "energy of the whole removal from the bulk crystal", "definition": "[one Sc atom's share of the bulk crystal] + PMe₃ → ScF₃(PMe₃)", "eV": {"r²SCAN+rVV10": 2.39, "HSE06-D3(BJ)": 2.31, "rev-vdW-DF2": 1.99, "RPBE": 1.41, "ωB97M-V": 2.49}, "agreement": "The 4 methods with dispersion agree on the sign, and span 0.50 eV, or 21% of r²SCAN+rVV10's value. RPBE, without dispersion, has the same sign as r²SCAN+rVV10."}], "notes": ["In the search for the surface with 1 PMe₃ on its Sc atom, the learned potential met a form 0.60 eV below its own lowest, in which a ligand was no longer bonded to the reacting atom, and which DFT didn't calculate. That form was passed over, so the state may be metastable.", "With 1 PMe₃, 1 of the surface's own F has gone to a new site, and that state's energy includes this, on which the methods can differ much."], "states": {"about": "All of these are r²SCAN+rVV10's, unless a key names another method. An atom's number is its place in the cell, and a bonded neighbour is any atom within about 1.3 times the sum of the covalent radii. A slab's gap and edges are those of the whole thin slab at its k-points, surface states and underside included, so they aren't the material's own. Where a molecule has no bound empty level, its LUMO is a state of its box. The dipole is the whole cell's, and is positive where its positive end is on top. Numbers differ from state to state. Positions are those of the reacting atom, its ligands and their bonded neighbours, or of the atoms around a vacancy, with the vacuum along +z.", "each": [{"state": "the starting surface", "formula": "Sc₃₀F₉₀", "bonded_neighbours_Å": {"Sc30": "F115 1.83, F93 2.07, F106 2.07, F110 2.07, F92 2.07, F90 2.15"}, "bonds_that_tie_it_to_the_surface_Å": {"Sc30": [2.07, 2.07, 2.07, 2.07, 2.15]}, "bader_charges_e": {"Sc30": 2.25}, "gap_eV": {"r²SCAN+rVV10": 5.96, "HSE06-D3(BJ)": 7.66}, "band_edges_from_the_vacuum_eV": {"r²SCAN+rVV10": {"highest_filled": -10.08, "lowest_empty": -4.12}, "HSE06-D3(BJ)": {"highest_filled": -11.18, "lowest_empty": -3.52}}, "dipole_e_Å": 0.01, "positions_Å": "Sc30 0.02 -0.01 16.37; F90 0.09 -0.13 14.22; F92 -1.93 0.63 16.08; F93 -0.62 -1.97 16.28; F106 1.97 -0.67 16.30; F110 0.68 1.93 16.11; F115 -0.08 0.12 18.19"}, {"state": "the surface with 1 PMe₃ on its Sc atom", "formula": "Sc₃₀PC₃H₉F₉₀", "other_starts_relaxed_by_dft_lie_higher_by_eV": [0.05, 0.11, 0.13], "bonded_neighbours_Å": {"Sc30": "F92 1.96, F90 2.03, F93 2.04, F110 2.05, F106 2.06, P121 2.73"}, "bonds_that_tie_it_to_the_surface_Å": {"Sc30": [1.96, 2.03, 2.04, 2.05, 2.06]}, "ligands'_bonds_to_metal_atoms_Å": ["PMe₃: P121–Sc30 2.73"], "rise_from_its_starting_place_Å": -0.2, "bader_charges_e": {"Sc30": 2.21, "P121": 1.63, "sum over the ligands": 0.19}, "gap_eV": {"r²SCAN+rVV10": 4.13, "HSE06-D3(BJ)": 5.33}, "band_edges_from_the_vacuum_eV": {"r²SCAN+rVV10": {"highest_filled": -7.27, "lowest_empty": -3.15}, "HSE06-D3(BJ)": {"highest_filled": -7.88, "lowest_empty": -2.55}}, "dipole_e_Å": 0.88, "positions_Å": "Sc30 -0.01 -0.02 16.18; F90 0.32 -0.21 14.18; F92 -1.82 0.59 15.77; F93 -0.62 -1.96 16.36; F106 1.93 -0.67 16.46; F110 0.69 1.91 16.21; P121 -0.36 0.28 18.87; C122 -0.85 1.95 19.39; C123 1.20 -0.03 19.77; C124 -1.56 -0.83 19.64; H125 -0.12 2.68 19.06; H126 -0.92 2.00 20.48; H127 -1.82 2.19 18.96; H128 1.06 0.13 20.84; H129 1.98 0.64 19.41; H130 1.52 -1.06 19.60; H131 -1.27 -1.87 19.46; H132 -1.60 -0.66 20.72; H133 -2.55 -0.65 19.21"}, {"state": "PMe₃", "formula": "PC₃H₉", "bader_charges_e": {"P1": 1.6}}, {"state": "the surface without its Sc atom and 3 F", "formula": "Sc₂₉F₈₇", "other_starts_relaxed_by_dft_lie_higher_by_eV": [0.13, 0.51, 0.78], "bonded_neighbours_Å": {"F88": "Sc20 1.85", "F90": "Sc23 2.02, Sc24 2.17", "F111": "Sc27 1.95, Sc17 2.05", "Sc27": "F111 1.95, F102 2.03, F103 2.04, F97 2.08, F108 2.09, F96 2.12", "Sc21": "F63 1.96, F104 2.03, F92 2.07, F105 2.10, F107 2.10, F91 2.10", "Sc28": "F110 1.83, F106 2.11, F83 2.11, F103 2.11, F99 2.13, F104 2.16", "Sc24": "F72 1.96, F108 2.04, F98 2.06, F91 2.09, F97 2.09, F90 2.17", "Sc17": "F51 1.96, F81 2.00, F82 2.02, F80 2.03, F73 2.05, F111 2.05"}, "gap_eV": {"r²SCAN+rVV10": 5.52, "HSE06-D3(BJ)": 7.12}, "dipole_e_Å": 1.14, "positions_Å": "Sc17 3.83 -1.26 11.92; Sc21 11.31 -4.97 15.66; Sc24 7.96 -2.74 15.91; Sc27 4.99 -1.30 15.62; Sc28 2.59 -4.58 16.35; F88 0.06 -0.02 14.17; F90 8.70 -0.74 16.27; F111 3.99 -1.08 13.96"}, {"state": "ScF₃(PMe₃)", "formula": "ScPC₃H₉F₃", "bonded_neighbours_Å": {"Sc1": "F3 1.86, F4 1.86, F2 1.87, P5 2.72"}, "bader_charges_e": {"Sc1": 2.08, "F2": -0.75, "F3": -0.75, "F4": -0.75, "P5": 1.64}, "homo_lumo_gap_eV": {"r²SCAN+rVV10": 5.97, "HSE06-D3(BJ)": 6.96}, "positions_Å": "Sc1 7.49 9.93 10.45; F2 5.74 9.39 10.14; F3 8.38 9.24 11.94; F4 8.02 11.60 9.80; P5 8.50 8.34 8.50; C6 8.03 8.88 6.83; C7 7.88 6.63 8.60; C8 10.31 8.14 8.40; H9 6.94 8.93 6.76; H10 8.41 8.19 6.07; H11 8.43 9.87 6.64; H12 8.23 6.03 7.76; H13 6.79 6.65 8.60; H14 8.21 6.18 9.54; H15 10.68 7.74 9.34; H16 10.59 7.46 7.59; H17 10.78 9.11 8.23"}, {"state": "ScF₃", "formula": "ScF₃", "bonded_neighbours_Å": {"Sc1": "F3 1.84, F4 1.84, F2 1.84"}, "bader_charges_e": {"Sc1": 2.16, "F4": -0.72}}]}, "notes_on_the_results": {"doubts": ["In the surface without its Sc atom and 3 F, 3 atoms that lay over 6 Å from the site have moved by over 0.9 Å, so its energy includes a wider rearrangement, and may depend on the cell.", "Against the bulk crystal the vacancy costs 0.81 eV in r²SCAN+rVV10 but 1.38 in HSE06-D3(BJ), so its form may be peculiar to the former."]}, "run_times": ["r²SCAN+rVV10 relaxation in our DFT code, with the learned potential PET-MAD choosing the steps, 15 runs (116 to 133 atoms): 50 to 228 s each on 16 vCPUs (AMD EPYC, Intel Xeon).", "r²SCAN+rVV10 single point in our DFT code, with a search for lower electronic states, 19 runs (116 to 133 atoms): 88 to 766 s each on 16 vCPUs (AMD EPYC, Intel Xeon).", "search for low forms with the learned potential PET-MAD and D3(BJ), 5 runs (116 to 133 atoms): 1,912 to 8,216 s each on 16 vCPUs (AMD EPYC, Intel Xeon).", "search for low forms with the learned potential PET-MAD and D3(BJ) (120 atoms): 2,358 s on 32 vCPUs (AMD EPYC).", "rev-vdW-DF2 single point in our DFT code, with a search for lower electronic states, 4 runs (116 to 133 atoms): 53 to 201 s each on 16 vCPUs (AMD EPYC, Intel Xeon).", "RPBE single point in our DFT code, with a search for lower electronic states, 4 runs (116 to 133 atoms): 38 to 148 s each on 16 vCPUs (AMD EPYC, Intel Xeon).", "HSE06-D3(BJ) single point in our DFT code, with a search for lower electronic states, 2 runs (120 to 133 atoms): 22 to 24 s each on one H100.", "ωB97M-V single point in our DFT code, with a search for lower electronic states, 2 runs (116 to 120 atoms): 48 to 54 s each on one H200.", "ωB97M-V single point in our DFT code, with a search for lower electronic states (133 atoms): 58 s on one H100.", "search for a molecule's low forms with the learned potential OrbMol-v2, 3 runs (4 to 17 atoms): 13 to 25 s each on 8 vCPUs (AMD EPYC, Intel Xeon).", "r²SCAN+rVV10 relaxation of a molecule in our DFT code, with the learned potential OrbMol-v2 choosing the steps, 3 runs (4 to 17 atoms): 16 to 83 s each on 16 vCPUs (AMD EPYC, Intel Xeon).", "r²SCAN+rVV10 single point of a molecule in our DFT code, with a search for lower electronic states, 4 runs (4 to 13 atoms): 37 to 101 s each on 8 vCPUs (AMD EPYC, Intel Xeon).", "rev-vdW-DF2 single point of a molecule in our DFT code, with a search for lower electronic states, 2 runs (4 to 13 atoms): 20 to 22 s each on 8 vCPUs (AMD EPYC).", "RPBE single point of a molecule in our DFT code, with a search for lower electronic states, 2 runs (4 to 13 atoms): 9 to 13 s each on 8 vCPUs (AMD EPYC).", "HSE06-D3(BJ) single point of a molecule in our DFT code, with a search for lower electronic states, 2 runs (4 to 13 atoms): 24 to 32 s each on 8 vCPUs (AMD EPYC).", "ωB97M-V single point of a molecule in our DFT code, with a search for lower electronic states, 2 runs (4 to 13 atoms): 60 to 83 s each on 8 vCPUs (AMD EPYC).", "HSE06-D3(BJ) single point in our DFT code, with a search for lower electronic states (116 atoms): 19 s on one H200.", "r²SCAN+rVV10 single point of a molecule in our DFT code, with a search for lower electronic states, 2 runs (17 atoms): 49 to 105 s each on 16 vCPUs (AMD EPYC, Intel Xeon).", "rev-vdW-DF2 single point of a molecule in our DFT code, with a search for lower electronic states (17 atoms): 35 s on 16 vCPUs (Intel Xeon).", "RPBE single point of a molecule in our DFT code, with a search for lower electronic states (17 atoms): 20 s on 16 vCPUs (Intel Xeon).", "HSE06-D3(BJ) single point of a molecule in our DFT code, with a search for lower electronic states (17 atoms): 53 s on 16 vCPUs (Intel Xeon).", "ωB97M-V single point of a molecule in our DFT code, with a search for lower electronic states (17 atoms): 101 s on 16 vCPUs (AMD EPYC).", "HSE06-D3(BJ) single point in our DFT code, with a search for lower electronic states (116 atoms): 559 s on 16 vCPUs (Intel Xeon).", "ωB97M-V single point in our DFT code, with a search for lower electronic states (116 atoms): 2,511 s on 16 vCPUs (Intel Xeon).", "r²SCAN+rVV10 single point of the bulk crystal in our DFT code, with a search for lower electronic states (4 atoms): 5 s on 16 vCPUs (AMD EPYC).", "rev-vdW-DF2 single point of the bulk crystal in our DFT code, with a search for lower electronic states (4 atoms): 4 s on 16 vCPUs (AMD EPYC).", "RPBE single point of the bulk crystal in our DFT code, with a search for lower electronic states (4 atoms): 5 s on 16 vCPUs (AMD EPYC).", "HSE06-D3(BJ) single point of the bulk crystal in our DFT code, with a search for lower electronic states (4 atoms): 13 s on one H200.", "ωB97M-V single point of the bulk crystal in our DFT code, with a search for lower electronic states (4 atoms): 16 s on one H200."]}